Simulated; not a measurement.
{"formula": "Bi2O2(C4O4)", "space_group": "C2/m", "property": "quasiparticle band gap", "method": {"name": "G₀W₀ from r²SCAN, without phonons or spin–orbit coupling, but for the values that name the coupling", "program": "dft", "known_error": "In our tests on nine simple compounds of Tl, Pb or Bi, G₀W₀ from r²SCAN was 0.3 eV too wide on average with spin–orbit coupling."}, "notes": ["For the gap with spin–orbit coupling, each band edge is moved as the coupling moves it in r²SCAN.", "Excitons absorb light below this gap: by some tens of meV in a covalent semiconductor, by up to several tenths of an eV in an oxide, and by 1 to 4 eV where molecular ions or separate groups, such as NO₂⁻ or VO₄³⁻, hold them.", "The DFT code gives the quasiparticle levels, and our own scripts extrapolate them in plane waves and k-points and interpolate them onto a denser mesh of k-points.", "Coordinates of k are in the reciprocal axes of the conventional cell."], "values": {"band_gap_eV": 4.28, "gap_type": "indirect", "valence_top_at": "zone-boundary point k = (0, 0, 0.5)", "conduction_bottom_at": "zone-boundary point k = (1, 0, 0)", "least_direct_gap_eV": 4.58, "least_direct_gap_at": "zone-boundary point k = (1, 0, 0)", "numerical_error_eV": 0.09, "quasiparticle_weight_at_valence_top": 0.78, "quasiparticle_weight_at_conduction_bottom": 0.79, "gap_between_the_same_states_in_r²SCAN_eV": 2.49, "gap_between_the_same_states_with_bare_exchange_eV": 10.8, "band_gap_with_spin_orbit_eV": 4.25, "least_direct_gap_with_spin_orbit_eV": 4.53}, "structure": {"cell": {"a": 9.633, "b": 7.889, "c": 4.295, "beta": 95.43}, "sites": [["Bi", "4i", 0.1463, 0, 0.2928], ["C", "8j", 0.0569, 0.4071, 0.1263], ["O", "4i", 0.0743, 0, 0.766], ["O", "8j", 0.1317, 0.305, 0.2895]], "relaxed_in": "r²SCAN+rVV10", "starting_structure": "a calculated one from the Open Quantum Materials Database"}, "ground_state": {"method": "r²SCAN+rVV10", "program": "dft", "energy_above_hull_meV_per_atom": 274, "band_gap_eV": 2.43, "band_gap_with_spin_orbit_eV": 2.4, "magnetic_order": "none"}, "notes_on_the_results": {"notes": ["G₀W₀ starts from r²SCAN without rVV10, whose gap on this structure is 2.45 eV.", "On 36 k-points, with the screening and the empty bands cut off at 100 eV, G₀W₀'s gap is an unconverged 3.89 eV. Extrapolating the mesh, from 16 and 36 points, changes that by −0.03 eV. Extrapolating the basis, by runs with harder PAW files and cutoffs of up to 260 eV on a coarser mesh, and by a remainder that is fitted to higher cutoffs in small cells, changes it by +0.42 eV. The numerical error is about ±0.09 eV, mostly from the basis."]}, "run_times": {"this_property": ["G₀W₀@r²SCAN quasiparticle energies with their ground state, 5 runs (12 atoms): from 9 s (4 k-points, 410 bands, 100 eV screening cutoff) to 24 s (4 k-points, 831 bands, 165 eV screening cutoff) on 4 vCPUs (AMD EPYC), summing to 82 s.", "G₀W₀@r²SCAN quasiparticle energies with their ground state (12 atoms, 4 k-points, 1,596 bands, 260 eV screening cutoff): 15 s on 16 vCPUs (AMD EPYC).", "r²SCAN+rVV10 single point with band energies, 2 runs (12 atoms, 72 k-points): 5 s (bands at 2 k-points) and 6 s (bands at 15 k-points) on 4 vCPUs.", "r²SCAN single point, 2 runs (12 atoms): 6 s (72 k-points) and 14 s (252 k-points) on 4 vCPUs (Intel Xeon 6975P-C).", "r²SCAN single point with band energies, 3 runs (12 atoms, 72 k-points): from 5 s (bands at 2 k-points) to 17 s (bands at 130 k-points) on 4 vCPUs, summing to 30 s.", "r²SCAN+SOC single point with band energies (12 atoms, 72 k-points, with a search for the band edges over many further k-points): 3 s on one H100 GPU.", "Together these used 14 vCPU-minutes and 3 s of an H100."]}}